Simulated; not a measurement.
{"formula": "La3In", "space_group": "Pm-3m", "property": "optical response and colour of a metal", "method": {"name": "r²SCAN", "program": "dft", "known_error": "In our tests on 21 metals, its reflectance near 633 nm missed the measured one by 4 percentage points in the median, but by 19 to 28 in copper, TiN and AuAl₂, and in an earlier test by 38 in VN."}, "notes": ["The spectrum is that of independent particles, without local fields or spin–orbit coupling. The free electrons' damping isn't calculated, but taken as 0.1 eV. The transitions between bands are smeared by 0.1 eV, and their lifetimes, which would smooth peaks and dips, are left out.", "A reflectance is a flat surface's at normal incidence, and the colour is that of its mirror reflection in daylight. They and ε are means over polarisations. The film is free-standing and has that mean ε, and the sunlight is AM1.5G. The sphere is far smaller than the wavelength, and a value for a range is a mean over photon energy.", "These are the figures of the magnetic order that is given, and can change much with that order. The plasma energy and colour can be far off if the moments are false. r²SCAN misplaces the f levels of La, so the transitions from or to them are unreliable.", "The lowest plasmon is taken as the first energy at which ε₁ rises through zero with an ε₂ under 2, or under 5 if that zero is sharp. The strongest peak of energy loss can lie far higher. Over 8 eV ε₁ often grazes zero, so the plasmon can be many eV wide, and another zero could have counted. Its energy hasn't been tested against measurement.", "The remaining notes are on the crystal's structure and ground state.", "A real form can lie above another if it is made at high pressure or temperature. DFT can also misrank two forms, as r²SCAN puts rutile above anatase, and hcp Co above bcc."], "caution": "The crystal's structure or ground state is in some doubt; see the notes after the results.", "values": {"unscreened_plasma_energy_of_free_electrons_eV": 3.52, "lowest_plasmon_eV": 9.64, "interband_onset_eV": null, "reflectance_percent": {"450 nm": 63, "550 nm": 66, "633 nm": 68, "650 nm": 67}, "permittivity_at_633_nm": {"ε1": -12, "ε2": 25}, "interband_ε2": {"0.5 eV": 54, "0.75 eV": 47, "1 eV": 43, "1.25 eV": 40, "1.5 eV": 36, "2 eV": 23, "3 eV": 8.5, "5 eV": 7.1}, "plasmonic_quality_−ε1/ε2_at_633_nm": 0.5, "colour_CIELAB": {"L*": 85, "a*": -2, "b*": 3, "C*": 3}, "sunlight_absorbed_by_an_opaque_piece_percent": 35, "daylight_through_a_10_nm_film_percent": 21, "absorption_of_a_small_sphere_in_water_um2_per_um3": {"400 to 700 nm": 18, "700 to 1350 nm": 3.9}, "mean_interband_ε2_from_800_to_2500_nm": 43}, "structure": {"cell": {"a": 5.081}, "sites": [["La", "3c", 0, 0.5, 0.5], ["In", "1a", 0, 0, 0]], "relaxed_in": "r²SCAN", "starting_structure": "a measured one from the Crystallography Open Database"}, "ground_state": {"method": "r²SCAN", "program": "dft", "energy_above_hull_meV_per_atom": 6, "magnetic_order": "ferromagnetic", "kind_of_order_is_decided_in_this_method": false}, "notes_on_the_results": {"notes": ["The mean ε₁ first rises through zero at 0.85 eV, but with an ε₂ of 45 that is too damped to count as a plasmon. The lowest zero that is sharp, or has little loss, is the plasmon at 9.64 eV.", "Up to 8 eV, the mean ε₂ of the transitions between bands has a local peak of 9.1 at 4.0 eV. It is already over 1 at 0.3 eV, the lowest energy that is looked at, so no onset is given. A clear window, in which it stays under 1 just above the plasmon, is looked for only where the plasmon lies under 5 eV.", "Between 0.5 and 5 eV, a small sphere of it in water absorbs with its most prominent peak at 3.45 eV, where its cross-section for each volume is 54 μm² per μm³ and ε is −2.8 + 6.8i. By 5 eV that cross-section has risen further, to 73. The sphere's plasmon needs ε₁ near −3.5 and a small ε₂.", "The remaining notes are on the crystal's structure and ground state.", "The crystal lies 6 meV per atom above another structure of this formula, one built by analogy with a form of Pr₃In, in space group P6_3/mmc.", "The magnetic order is undecided, since the lowest states are too close to rank with confidence. DFT often gives a metal weak moments that the real one lacks, so this one's may not be real."]}, "run_times": {"this_property": ["r²SCAN single point with independent-particle optics (4 atoms, 2,048 k-points, 72 empty bands, spin-polarised): 6.0 min on 4 vCPUs (AMD EPYC)."]}}